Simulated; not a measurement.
{"formula": "Cu2HfTe2S", "space_group": "C2/m", "property": "orbital make-up of the electronic states", "method": {"name": "r²SCAN, with Löwdin's projections of the states", "program": "our DFT code", "known_error": "In our tests on 61 crystals, our DFT code and VASP agreed within 0.05 eV on a centre and 1 point on a share nine times in ten, but another choice of orbitals often changes a share by 10 to 60% of itself, and typically moves a centre by 0.1 eV, or by 0.3 for an early metal's d and 0.7 for a metal's p."}, "notes": ["Our DFT code projects the states on free atoms' orbitals, made orthogonal by Löwdin's method, and our own script averages over energy, so counts and shares are approximate.", "A shell's centre is the mean energy of the middle 80% of its filled states, over all its element's atoms, and its marks are the means around their 10% and 90% points. Its count includes its share of the bonds, so a formally empty shell has one too.", "Energies are from the valence-band top, and states are counted down to −12 eV, or −17 for Hf 5d, Te 5s, Te 5p and S 3p. A shell may have gaps between its marks, so its centre is a mean and needn't be a level. Weight in a distant band can pull a mark far out, and the centre too.", "The shares of the highest filled and the lowest empty state are means over any states that are degenerate with them. Those within 0.3 eV can differ, since a flatter band nearby can outweigh that state.", "The rest of the states lies in shells that aren't named, such as most elements' outer s, or in no orbital, as between the atoms. Most metals' empty p shells aren't projected on, so their neighbours' counts and shares take in part of that weight.", "These states are calculated without spin–orbit coupling, which would split Hf 5d and Te 5p, and could mix or swap the make-up of the band edges.", "The remaining notes are on the crystal's structure and ground state.", "r²SCAN puts Cu's and Ag's filled d levels too high, so such a compound's gap is typically 0.6 to 1.1 eV too narrow, and can close."], "structure": {"cell": {"a": 20.422, "b": 3.977, "c": 7.238, "beta": 103.85}, "sites": [["Cu", "4i", 0.0536, 0, 0.1445], ["Cu", "4i", 0.2872, 0, 0.5806], ["Hf", "4i", 0.3565, 0, 0.9692], ["Te", "4i", 0.0689, 0, 0.7899], ["Te", "4i", 0.2511, 0, 0.2164], ["S", "4i", 0.403, 0, 0.6972]], "relaxed_in": "r²SCAN", "starting_structure": "a calculated one from the Open Quantum Materials Database"}, "values": {"filled_shells": {"Cu 3d": {"electrons_per_atom": 9.7, "centre_eV": -2.95, "lower_mark_eV": -4.4, "upper_mark_eV": -1.7}, "Hf 5d": {"electrons_per_atom": 2.9, "centre_eV": null, "lower_mark_eV": null, "upper_mark_eV": -1.4}, "Te 5s": {"electrons_per_atom": 1.8, "centre_eV": -11.92, "lower_mark_eV": -12.7, "upper_mark_eV": -8.4}, "Te 5p": {"electrons_per_atom": 4.5, "centre_eV": -3.47, "lower_mark_eV": -5.8, "upper_mark_eV": -1.3}, "S 3p": {"electrons_per_atom": 4.7, "centre_eV": -4.14, "lower_mark_eV": -5.8, "upper_mark_eV": -1.5}}, "shares_within_0.3_eV_of_the_valence_band_top_percent": {"Te 5p": 67, "Cu 3d": 19, "Hf 5d": 7, "S 3p": 4, "the rest": 3}, "shares_within_0.3_eV_of_the_conduction_band_bottom_percent": {"Hf 5d": 71, "Te 5p": 13, "Cu 3d": 6, "S 3p": 2, "Te 5s": 1, "the rest": 8}, "shares_of_the_highest_filled_state_percent": {"Te 5p": 73, "Cu 3d": 17, "Hf 5d": 5, "S 3p": 2, "the rest": 2}, "shares_of_the_lowest_empty_state_percent": {"Hf 5d": 75, "Te 5p": 10, "Cu 3d": 5, "S 3p": 1, "the rest": 9}}, "ground_state": {"method": "r²SCAN", "program": "our DFT code", "energy_above_hull_meV_per_atom": 53, "magnetic_order": "none"}, "notes_on_the_results": {"notes": ["Part of Hf 5d lies far down, among the s bands, which pull its lower mark down to −9.4 eV, and can pull its centre too, which comes out at −3.68 eV, so neither is given as a value."]}, "run_times": {"this_property": ["Our DFT code, r²SCAN single point with density of states (12 atoms, 405 k-points, 1,568-point k-mesh for the density of states): 1.8 min on 16 vCPUs (AMD EPYC)."]}}